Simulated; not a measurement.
{"formula": "Ac2NiNpO8", "space_group": "P-1", "property": "magnetic ground state among collinear orders", "method": {"name": "r²SCAN+U (U = 2.4 eV on Ni and 1 eV on Np)", "program": "dft", "known_error": "On oxides and halides with a U in our tests, it told rightly whether a magnet has a net moment or is an antiferromagnet in 158 of 184, missed measured ordered moments by 0.3 μB on average, and gave an order to 10 of 11 that really have none."}, "notes": ["The moments are spins alone, and a site's is that within a sphere whose radius is about 0.4 of its atom's shortest bond.", "A label such as O1 counts that element's sites, in the structure's order.", "The values with spin–orbit coupling rest on a further run, with no atom moved and the spins started along c. All the others leave it out.", "In our tests on oxides, the gap in r²SCAN with a U missed measured ones by 0.5 eV on average, and was about as often too wide as too narrow.", "With spin–orbit coupling a gap in r²SCAN+U is usually too narrow, so it needn't be nearer the real one than the gap without."], "caution": "Some of these results are doubtful; see the notes after them.", "structure": {"cell": {"a": 4.501, "b": 5.394, "c": 7.737, "alpha": 77.98, "beta": 83.16, "gamma": 80.15}, "sites": [["Ni", "1a", 0, 0, 0], ["Ac", "2i", 0.4398, 0.422, 0.7718], ["Np", "1b", 0, 0, 0.5], ["O", "2i", 0.0107, 0.1561, 0.7553], ["O", "2i", 0.106, 0.2867, 0.335], ["O", "2i", 0.2987, 0.7531, 0.9564], ["O", "2i", 0.3965, 0.7838, 0.4943]], "relaxed_in": "r²SCAN+U (U = 2.4 eV on Ni and 1 eV on Np)", "starting_structure": "a calculated one from the Alexandria database"}, "values": {"magnetic_order": "ferromagnetic", "kind_of_order_is_decided_in_this_method": false, "net_moment_μB_per_formula_unit": 1.0, "magnetisation_T": 0.065, "site_moments_μB": {"Ni": 0.86, "O1": -0.04, "O3": 0.07}, "with_spin_orbit": {"sizes_of_spin_moments_μB": {"Ni": 0.86}, "net_spin_moment_μB_per_formula_unit": 1.0}, "without_it_on_the_same_k_points": {"sizes_of_spin_moments_μB": {"Ni": 0.86}, "net_spin_moment_μB_per_formula_unit": 1.0}, "list_of_orders": [{"order": "spins opposed in none of the Ni–Ni pairs at 4.50 Å, all at 5.39 Å and all at 7.74 Å", "energy_meV_per_magnetic_atom": -0.1}, {"order": "spins opposed in none of the Ni–Ni pairs at 4.50 Å, all at 5.39 Å and none at 7.74 Å", "energy_meV_per_magnetic_atom": -0.1}, {"order": "spins opposed in none of the Ni–Ni pairs at 4.50 Å, none at 5.39 Å and all at 7.74 Å", "energy_meV_per_magnetic_atom": 0.0}, {"order": "parallel spins", "energy_meV_per_magnetic_atom": 0}, {"order": "spins opposed in all of the Ni–Ni pairs at 4.50 Å, all at 5.39 Å and all at 7.74 Å", "energy_meV_per_magnetic_atom": 0.4}]}, "ground_state": {"method": "r²SCAN+U", "program": "dft", "energy_above_hull_meV_per_atom": 123}, "notes_on_the_results": {"notes": ["By their coarse meshes of k-points, the list's energies can be several meV off.", "The lowest orders that were compared lie within 1 meV per magnetic atom of each other, so in this method the crystal would order only below about 10 K, if at all, unless other pairs of spins couple more strongly.", "The magnetic order is undecided, since the lowest states are too close to rank with confidence. One of them has opposed spins and no net moment, and the values are for another.", "No state is clearly lower than this one, of those found from 13 collinear starts. The list's distances and energies, per Ni, are from rougher runs with fewer k-points, on the structure relaxed from parallel spins. With the full k-points, and relaxed only where that promised a gain, the best other state lies 0.1 meV per Ni lower. That is so slight that parallel spins are shown by convention. In the rougher runs, an opposed order at −0.1 meV per Ni has a gap in r²SCAN+U that is 0.05 eV wider than parallel spins'. The list leaves out further states, from +0.5 up.", "The electrons with a U may settle in several states, and this is the lowest that a search found in this cell."]}}